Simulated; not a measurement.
{"formula": "AgCu2TaS4", "space_group": "P-42m", "property": "Pockels effect", "method": {"name": "r²SCAN perturbation theory for χ⁽²⁾, the Raman tensors, the Born charges and the vibrations at Γ, in a clamped cell at 0 K and at low optical frequency", "program": "The DFT code, with our own scripts for combining those by Veithen, Gonze and Ghosez's formula", "known_error": "In our tests on ten bulk crystals with gaps over 1.5 eV in r²SCAN, a main entry was typically 16% from the measured one and 0.6 to 1.3 times it, but three or four times off against films of AlN and GaN, and other entries were rougher."}, "notes": ["r is in Voigt's notation, with x, y and z along a, b and c. Symmetry gives the entries that aren't listed, and all change sign in the inverted crystal.", "Each largest value is over all polarisations of the light and directions of the field. The field's sense, which isn't given, is the one that makes r positive, and its parts' signs follow that.", "A field E changes the refractive index n by −n³rE/2.", "Copper's filled 3d levels lie too high in r²SCAN, which often makes the gap far too narrow, so the electrons' response may be several times too large.", "A direction in square brackets is a lattice vector's.", "The values leave out spin–orbit coupling.", "The remaining notes are on the crystal's structure and ground state.", "r²SCAN puts Cu's and Ag's filled d levels too high, so such a compound's gap is typically 0.6 to 1.1 eV too narrow, and can close."], "values": {"largest_r_pm_per_V": 0.44, "largest_n3r_pm_per_V": 5.69, "largest_n3r_over_the_permittivity_along_the_field_pm_per_V": 1.08, "of_the_largest_r": {"light_polarised": "along [110]", "field": "along c", "electrons_part_pm_per_V": 0.55, "ions_part_pm_per_V": -0.11, "clamped_permittivity_along_the_field": 5.25, "vibrations_that_give_most": [{"frequency_cm-1": 126, "part_pm_per_V": -0.13, "kinetic_energy": "58% on Ag and 32% on Ta"}, {"frequency_cm-1": 121, "part_pm_per_V": 0.12, "kinetic_energy": "65% on Cu, 17% on Ta and 16% on Ag"}, {"frequency_cm-1": 401, "part_pm_per_V": -0.07, "kinetic_energy": "82% on S and 16% on Ta"}]}, "r_pm_per_V": {"r63": 0.44, "r41": 0.24}, "electrons_parts_pm_per_V": {"r63": 0.55, "r41": 0.61}, "ions_parts_pm_per_V": {"r63": -0.11, "r41": -0.37}, "refractive_indices_for_light_polarised": {"across c": 2.342, "along c": 2.225}}, "structure": {"cell": {"a": 5.536, "c": 5.982}, "sites": [["Ag", "1a", 0, 0, 0], ["Cu", "2f", 0.5, 0, 0.5], ["Ta", "1c", 0, 0, 0.5], ["S", "4n", 0.2467, 0.2467, 0.287]], "relaxed_in": "r²SCAN", "starting_structure": "a calculated one, made by putting other elements into a structure from the Materials Project or the Crystallography Open Database and relaxing it with the learned potential PET-OMat"}, "ground_state": {"method": "r²SCAN", "program": "dft", "energy_above_hull_meV_per_atom": 0, "magnetic_order": "none"}, "notes_on_the_results": {"notes": ["The electrons' response keeps r²SCAN's own gap, which is about 2.0 eV on its k-mesh, though a mesh can miss the band edges. The cell is clamped, as above its acoustic resonances, so the part that a piezoelectric strain adds is left out.", "The product n³r is largest for about the same light and field as r.", "The ratio of n³r to the clamped permittivity along the field is largest for about the same light and field as r."]}, "run_times": {"this_property": ["r²SCAN DFPT Raman tensors and χ⁽²⁾ with their ground state (8 atoms, 4×4×4 k-mesh, 5×5×5 k-mesh for the density and further k-points of its own for the field's response): 53 s on 16 vCPUs (AMD EPYC).", "r²SCAN DFPT Γ-point phonons, permittivity and Born charges with their ground state (8 atoms, 5×5×5 k-mesh, further k-points of its own for the field's response): 25 s on 16 vCPUs (AMD EPYC).", "Together these used 21 vCPU-minutes."]}}